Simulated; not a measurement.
{"formula": "PbCrO4", "space_group": "Pnma", "property": "electric field gradients and quadrupole couplings", "method": {"name": "r²SCAN", "program": "dft", "known_error": "In our tests on 74 crystals, 83 quadrupole couplings of various elements lay typically 10% from the measured ones, and within 25% four times in five, though small ones can be far off."}, "notes": ["The gradients are for atoms at rest. Vzz is the tensor's principal value of largest size. A coupling is the size of eQVzz/h, for the isotope's tabulated quadrupole moment Q (Stone, IAEA, INDC(NDS)-0833, 2021). A site's number counts its element's sites in the structure's order.", "Spin–orbit coupling is left out, which can move the gradients at and beside Pb. In our tests it moved some heavy elements' by next to nothing, and Bi's in Bi₂Se₃ by over half.", "We haven't compared a gradient at Pb with measurement, so the known error doesn't cover it.", "The remaining notes are on the crystal's structure and ground state.", "A real form can lie above another if it is made at high pressure or temperature. DFT can also misrank two forms, as r²SCAN puts rutile above anatase, and hcp Co above bcc.", "The gap in r²SCAN is typically 20 to 30% too narrow, by our tests."], "values": {"sites": {"Pb": {"Vzz_1e21_V_per_m2": 17.8, "asymmetry": 0.51}, "Cr": {"Vzz_1e21_V_per_m2": -1.38, "asymmetry": 0.61, "isotope": "53Cr", "quadrupole_coupling_size_MHz": 4.99, "highest_NQR_line_MHz": 2.65}, "O1": {"Vzz_1e21_V_per_m2": 2.86, "asymmetry": 0.13, "Vzz_axis": "towards a neighbouring Cr", "isotope": "17O", "quadrupole_coupling_size_MHz": 1.77, "highest_NQR_line_MHz": 0.529}, "O2": {"Vzz_1e21_V_per_m2": 3.6, "asymmetry": 0.18, "Vzz_axis": "towards a neighbouring Cr", "isotope": "17O", "quadrupole_coupling_size_MHz": 2.23, "highest_NQR_line_MHz": 0.664}, "O3": {"Vzz_1e21_V_per_m2": 2.92, "asymmetry": 0.6, "Vzz_axis": "at 12° to its shortest bond (to Cr)", "isotope": "17O", "quadrupole_coupling_size_MHz": 1.8, "highest_NQR_line_MHz": 0.51}}}, "structure": {"cell": {"a": 8.34, "b": 5.705, "c": 7.412}, "sites": [["Pb", "4c", 0.2052, 0.25, 0.1951], ["Cr", "4c", 0.056, 0.25, 0.6766], ["O", "4c", 0.2002, 0.25, 0.5272], ["O", "4c", 0.3815, 0.25, 0.9206], ["O", "8d", 0.0721, 0.0089, 0.7997]], "relaxed_in": "r²SCAN", "starting_structure": "a measured one from the Crystallography Open Database"}, "ground_state": {"method": "r²SCAN", "program": "dft", "energy_above_hull_meV_per_atom": 21, "magnetic_order": "none"}, "notes_on_the_results": {"notes": ["By Löwdin's projections, O1's p orbital along the axis of Vzz holds 1.50 electrons, and the two across it 1.62 each on average; O2's p orbital along the axis of Vzz holds 1.49 electrons, and the two across it 1.62 each on average; O3's p orbital along the axis of Vzz holds 1.51 electrons, and the two across it 1.62 each on average. These counts move charge from anions to cations, so they compare only between sites with like neighbours, and to about 0.03 electron. In our tests an imbalance of under 0.2 electron followed the gradient poorly.", "The remaining notes are on the crystal's structure and ground state.", "The crystal lies 21 meV per atom above another structure of this formula, a measured one (COD 9015975) in space group P2_1/c."]}, "run_times": {"this_property": ["r²SCAN single point with electric field gradients (24 atoms, 120 k-points): 12 s on 16 vCPUs (Intel Xeon).", "r²SCAN single point (24 atoms, 120 k-points): 12 s on 16 vCPUs (AMD EPYC).", "Together these used 6.4 vCPU-minutes."]}}